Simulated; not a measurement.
{"material": "amorphous Al₀.₈Nd₀.₂O₁.₅ on GaN", "family": "amorphous insulators on GaN and silicon carbide", "design": {"channel": "GaN", "host": "Al", "guest": "Nd", "share": 0.2, "nitrogen": 0}, "what": "one cell of amorphous Al₀.₈Nd₀.₂O₁.₅", "formula": "Al37Nd9O69", "method": "Quenched from the melt with the learned potential PET-MAD, which also gave the vibrations, and relaxed with its cell in r²SCAN (our DFT code). The gap with vibrations is from one snapshot, so its difference from the gap at rest is noisy. A gap is at Γ. It passes over one filled level for every 20 anions, and up to as many empty ones that are spread over fewer than ten atoms. Our DFT code is version 0.2.0, and VASP is version 6.6.1, in our patched build r10. PET-MAD gives forces in two ways, as the gradient of its energy and by a quicker direct prediction, which needn't agree with it. This cell was quenched with the gradient, and the glasses in the method's own check against measurements with the direct forces. The optical permittivity is from r²SCAN in VASP.", "check_against_measurements": {"summary": "Barriers for holes were compared with 18 photoemission values from three groups, mostly of simple oxides on GaN. A change of insulator within one group's values was 0.63 eV off, against 1.03 eV for predicting no change, but among the metal oxides alone it was hardly better than predicting no change. Barriers for electrons failed the same check (1.6 eV off, no better than no change), and oxynitrides, the interface's own dipole and the other properties are unchecked.", "properties": {"barrier for holes": {"bar": "missed, with an error in a change of 0.63 eV, where 0.5 was allowed and predicting no change gives 1.03", "least_change_taken_as_resolved": "0.65 eV"}}, "failed": {"barrier for electrons": "an error in a change of 1.63 eV, against a bar of 0.50 and 1.60 for predicting no change"}}, "known_limit": "Against 12 measured cases on GaN and SiC, ten of this method's conduction edges were within about 0.8 eV, as often high as low. MgO's was about 3 eV too low, and that of an oxide of Al and Ti 1.5 eV too high. So a change in the barrier for electrons between insulators was no better than predicting none. Where our DFT code holds a lanthanide's 4f shell in the core, it uses pslibrary's PAW files with an added f projector. That projector was set by agreement with VASP, so a repeat in VASP isn't wholly independent.", "caveats": ["The learned potential treated Nd as La. DFT has Nd with its 4f shell in the core, so the edges leave out any 4f levels.", "By our own rule, a cell is partly crystallised if its cations' strongest Bragg peak is over half a perfect crystal's. Glassy ones have 0.15 to 0.4 of it, and some lie between.", "The hybrid's gaps of these glasses can miss those of real films by about 2 eV either way. Silica's is 9.9 eV against a measured 8.9 (Afanas'ev and Stesmans, 2000), and MgO's barriers on GaN are 2.3 eV for holes and 0.1 for electrons, against a measured 1.2 and 2.8 (Supardan and colleagues, 2019)."], "quench_ps": 13.8, "partly_crystallised": false, "density_g_cm3": 3.875, "optical_permittivity_zz": 2.938, "gap_ev": {"r2scan": 3.972, "hse06": 5.05, "dielectric_dependent_pbe0": 6.661, "dielectric_dependent_pbe0_with_vibrations": 6.514}, "cations": {"Al": {"anions_around": 4.432, "median_bond_angstrom": 1.794}, "Nd": {"anions_around": 7.333, "median_bond_angstrom": 2.499}}, "largest_force_left_ev_angstrom": 0.037, "structure_from_learned_potential": {"lattice_angstrom": [[11.421, 0.0, 0.0], [0.0, 11.421, 0.0], [0.0, 0.0, 11.421]], "sites_fractional": [["O", 0.3453, 0.8207, 0.4582], ["Al", 0.7215, 0.9558, 0.4102], ["O", 0.3836, 0.0528, 0.0235], ["O", 0.9766, 0.2086, 0.4862], ["Al", 0.4039, 0.1369, 0.1581], ["O", 0.7103, 0.752, 0.1458], ["Nd", 0.803, 0.1807, 0.6151], ["Nd", 0.3057, 0.6589, 0.2161], ["Al", 0.29, 0.7144, 0.8267], ["O", 0.3603, 0.275, 0.104], ["O", 0.5646, 0.9416, 0.4279], ["Al", 0.9846, 0.7132, 0.8736], ["O", 0.7712, 0.3692, 0.5171], ["Al", 0.6576, 0.9556, 0.6966], ["O", 0.2322, 0.6315, 0.4284], ["Nd", 0.9924, 0.5188, 0.1387], ["Al", 0.0986, 0.0932, 0.7783], ["Al", 0.8648, 0.2896, 0.1412], ["O", 0.6237, 0.3452, 0.2875], ["Al", 0.6452, 0.1951, 0.2678], ["O", 0.9372, 0.8953, 0.1922], ["O", 0.7594, 0.1782, 0.1684], ["O", 0.3166, 0.0944, 0.2767], ["O", 0.7953, 0.9726, 0.0066], ["O", 0.1479, 0.7633, 0.8645], ["Al", 0.8252, 0.7961, 0.2394], ["O", 0.427, 0.5215, 0.0994], ["O", 0.4305, 0.1908, 0.4743], ["Al", 0.0487, 0.8013, 0.1369], ["O", 0.9649, 0.3284, 0.0224], ["O", 0.5257, 0.9544, 0.8161], ["Al", 0.1021, 0.7182, 0.4146], ["O", 0.5566, 0.3998, 0.5246], ["O", 0.0821, 0.4431, 0.4382], ["O", 0.1716, 0.1405, 0.0627], ["O", 0.1963, 0.5056, 0.1263], ["O", 0.1976, 0.063, 0.4687], ["Al", 0.822, 0.6504, 0.4137], ["Al", 0.2377, 0.466, 0.4312], ["O", 0.9955, 0.6658, 0.7234], ["O", 0.7836, 0.6479, 0.5667], ["Al", 0.4707, 0.5226, 0.9499], ["Al", 0.6655, 0.4133, 0.4156], ["O", 0.8278, 0.3829, 0.7232], ["Al", 0.2816, 0.1871, 0.3986], ["Al", 0.4936, 0.8102, 0.4193], ["Nd", 0.7463, 0.4511, 0.8939], ["O", 0.1471, 0.2334, 0.32], ["O", 0.3199, 0.9667, 0.6517], ["O", 0.0083, 0.7011, 0.0331], ["O", 0.9171, 0.8559, 0.8411], ["Al", 0.4148, 0.3469, 0.5416], ["O", 0.1646, 0.8873, 0.0865], ["O", 0.3484, 0.8278, 0.9184], ["Al", 0.0411, 0.1969, 0.0032], ["Al", 0.2463, 0.9226, 0.5279], ["O", 0.3008, 0.6811, 0.6771], ["O", 0.1698, 0.4554, 0.7147], ["O", 0.6296, 0.5397, 0.7097], ["O", 0.5548, 0.0575, 0.6282], ["Al", 0.2024, 0.8876, 0.9399], ["Al", 0.4305, 0.0374, 0.7238], ["O", 0.7886, 0.8098, 0.3928], ["Al", 0.2167, 0.3133, 0.7442], ["Al", 0.8286, 0.0354, 0.1403], ["O", 0.9322, 0.3493, 0.266], ["O", 0.5199, 0.3844, 0.91], ["O", 0.3544, 0.51, 0.5514], ["O", 0.7001, 0.5565, 0.3727], ["Nd", 0.1221, 0.0497, 0.2315], ["O", 0.1498, 0.1991, 0.6701], ["Nd", 0.9688, 0.5014, 0.6212], ["O", 0.9731, 0.6612, 0.4699], ["Al", 0.3117, 0.5183, 0.7054], ["Al", 0.542, 0.0888, 0.4772], ["O", 0.3996, 0.1613, 0.817], ["Nd", 0.6426, 0.5445, 0.1782], ["O", 0.9571, 0.1277, 0.1259], ["O", 0.7648, 0.0377, 0.7729], ["O", 0.3728, 0.3558, 0.7065], ["Al", 0.6042, 0.8615, 0.1849], ["O", 0.538, 0.1056, 0.2157], ["Al", 0.4571, 0.9367, 0.9523], ["Al", 0.4893, 0.2891, 0.7977], ["O", 0.182, 0.2518, 0.8798], ["Al", 0.2801, 0.147, 0.9473], ["O", 0.273, 0.3215, 0.4841], ["Al", 0.321, 0.4126, 0.154], ["O", 0.6803, 0.1294, 0.4129], ["O", 0.6024, 0.6017, 0.9661], ["O", 0.7261, 0.9536, 0.2449], ["O", 0.5531, 0.877, 0.0465], ["Al", 0.0835, 0.1237, 0.5535], ["O", 0.1144, 0.7349, 0.2605], ["O", 0.6189, 0.2816, 0.7168], ["Al", 0.6745, 0.4077, 0.6415], ["O", 0.5169, 0.6998, 0.5276], ["O", 0.8475, 0.6254, 0.9003], ["O", 0.1149, 0.8441, 0.503], ["O", 0.9821, 0.1105, 0.8811], ["Nd", 0.9222, 0.8236, 0.619], ["O", 0.2048, 0.0205, 0.8638], ["O", 0.5051, 0.774, 0.2708], ["Al", 0.353, 0.6712, 0.5325], ["O", 0.7806, 0.4249, 0.0999], ["O", 0.7656, 0.9724, 0.5593], ["Al", 0.8696, 0.0, 0.8773], ["O", 0.0192, 0.0272, 0.6571], ["O", 0.356, 0.5722, 0.8538], ["O", 0.8781, 0.6502, 0.2594], ["Al", 0.0287, 0.3117, 0.3767], ["O", 0.6706, 0.8008, 0.7087], ["Nd", 0.7104, 0.7756, 0.9283], ["Al", 0.6442, 0.6692, 0.6273], ["O", 0.33, 0.4654, 0.3028]]}, "structure_after_r2scan": {"lattice_angstrom": [[11.33, -0.06, -0.023], [-0.06, 11.144, -0.105], [-0.023, -0.105, 11.543]], "sites_fractional": [["O", 0.3466, 0.823, 0.4616], ["Al", 0.7252, 0.9561, 0.4137], ["O", 0.3831, 0.0503, 0.0236], ["O", 0.9739, 0.2102, 0.4874], ["Al", 0.405, 0.134, 0.1571], ["O", 0.7112, 0.7432, 0.1503], ["Nd", 0.8058, 0.18, 0.6153], ["Nd", 0.3022, 0.6553, 0.2237], ["Al", 0.2883, 0.7146, 0.8264], ["O", 0.3599, 0.2713, 0.0921], ["O", 0.5678, 0.9389, 0.424], ["Al", 0.9856, 0.7146, 0.8739], ["O", 0.7762, 0.3762, 0.5148], ["Al", 0.6553, 0.9574, 0.7028], ["O", 0.2339, 0.63, 0.426], ["Nd", 0.9829, 0.5227, 0.1214], ["Al", 0.0968, 0.0788, 0.7727], ["Al", 0.8669, 0.287, 0.1368], ["O", 0.6195, 0.3459, 0.2895], ["Al", 0.6453, 0.1927, 0.2733], ["O", 0.9403, 0.9045, 0.1923], ["O", 0.7619, 0.1758, 0.1785], ["O", 0.3134, 0.0955, 0.2713], ["O", 0.7938, 0.9707, 0.0049], ["O", 0.1468, 0.7651, 0.8658], ["Al", 0.8276, 0.7994, 0.2403], ["O", 0.4232, 0.5208, 0.0975], ["O", 0.4333, 0.1889, 0.4705], ["Al", 0.0533, 0.8044, 0.1424], ["O", 0.9608, 0.3366, 0.0136], ["O", 0.5252, 0.9568, 0.8196], ["Al", 0.1008, 0.7152, 0.4155], ["O", 0.5594, 0.4051, 0.5236], ["O", 0.0823, 0.442, 0.4463], ["O", 0.1693, 0.1463, 0.0594], ["O", 0.1881, 0.5041, 0.1266], ["O", 0.1962, 0.0614, 0.4679], ["Al", 0.8262, 0.6512, 0.4113], ["Al", 0.2379, 0.4619, 0.4305], ["O", 0.9905, 0.6618, 0.7264], ["O", 0.7792, 0.6545, 0.5618], ["Al", 0.4701, 0.5222, 0.9494], ["Al", 0.6676, 0.4188, 0.4149], ["O", 0.8304, 0.3785, 0.7221], ["Al", 0.2806, 0.1838, 0.3967], ["Al", 0.4939, 0.8057, 0.418], ["Nd", 0.7457, 0.4477, 0.893], ["O", 0.1438, 0.2344, 0.3218], ["O", 0.3081, 0.9669, 0.6586], ["O", 0.0118, 0.708, 0.0337], ["O", 0.9126, 0.8564, 0.8381], ["Al", 0.4171, 0.3461, 0.5409], ["O", 0.1696, 0.8917, 0.0907], ["O", 0.3497, 0.8262, 0.9203], ["Al", 0.0466, 0.2081, 0.99], ["Al", 0.2432, 0.9219, 0.5305], ["O", 0.3003, 0.6828, 0.6779], ["O", 0.168, 0.4547, 0.7106], ["O", 0.6353, 0.5406, 0.714], ["O", 0.5463, 0.0494, 0.6297], ["Al", 0.2059, 0.8912, 0.9455], ["Al", 0.4246, 0.0342, 0.729], ["O", 0.8018, 0.8151, 0.3942], ["Al", 0.2165, 0.313, 0.7489], ["Al", 0.8295, 0.0341, 0.1391], ["O", 0.9356, 0.3558, 0.2594], ["O", 0.5262, 0.3832, 0.907], ["O", 0.3549, 0.5096, 0.5502], ["O", 0.7026, 0.5611, 0.3629], ["Nd", 0.117, 0.0594, 0.2196], ["O", 0.1489, 0.1941, 0.6762], ["Nd", 0.9715, 0.496, 0.6198], ["O", 0.9736, 0.6537, 0.4742], ["Al", 0.3122, 0.5176, 0.7023], ["Al", 0.5437, 0.0856, 0.4824], ["O", 0.3979, 0.1641, 0.8205], ["Nd", 0.6347, 0.5364, 0.1745], ["O", 0.9542, 0.1364, 0.1132], ["O", 0.7617, 0.0494, 0.7756], ["O", 0.374, 0.356, 0.7045], ["Al", 0.603, 0.8551, 0.1855], ["O", 0.5387, 0.1013, 0.2151], ["Al", 0.4614, 0.9346, 0.9548], ["Al", 0.4921, 0.2889, 0.7925], ["O", 0.1855, 0.2673, 0.8885], ["Al", 0.2859, 0.1596, 0.9539], ["O", 0.2733, 0.3177, 0.485], ["Al", 0.3136, 0.4099, 0.149], ["O", 0.6836, 0.1299, 0.4183], ["O", 0.605, 0.599, 0.9698], ["O", 0.7277, 0.9491, 0.2458], ["O", 0.5573, 0.8712, 0.0465], ["Al", 0.0829, 0.1251, 0.5527], ["O", 0.1215, 0.7469, 0.2668], ["O", 0.6186, 0.2781, 0.7073], ["Al", 0.6791, 0.4087, 0.6395], ["O", 0.5175, 0.6999, 0.53], ["O", 0.8525, 0.6192, 0.9116], ["O", 0.1122, 0.8385, 0.5115], ["O", 0.9832, 0.1133, 0.8739], ["Nd", 0.9217, 0.818, 0.6189], ["O", 0.2038, 0.0231, 0.8667], ["O", 0.4994, 0.7662, 0.2694], ["Al", 0.3528, 0.6729, 0.5348], ["O", 0.774, 0.4195, 0.0952], ["O", 0.7612, 0.9702, 0.5652], ["Al", 0.8661, 0.0039, 0.8763], ["O", 0.0126, 0.0238, 0.6499], ["O", 0.3569, 0.5705, 0.8513], ["O", 0.8921, 0.656, 0.2593], ["Al", 0.0237, 0.3145, 0.3751], ["O", 0.6704, 0.8002, 0.7213], ["Nd", 0.7143, 0.7717, 0.9321], ["Al", 0.6439, 0.6714, 0.631], ["O", 0.3258, 0.4586, 0.299]]}, "run_times": ["r²SCAN and HSE06 on the channel's crystal in our DFT code (4 atoms): 11 s on 16 vCPUs (Intel Xeon).", "melt and quench of the insulator on the channel with PET-MAD, 10 runs (302 atoms): 724 to 2,618 s each on 16 vCPUs (AMD EPYC, Intel Xeon).", "r²SCAN relaxation of the stack in our DFT code, 10 runs (392 atoms): 469 to 1,526 s each on 16 vCPUs (AMD EPYC, Intel Xeon).", "melt, quench and vibrations of the glass with PET-MAD, on its energy's gradient, 6 runs (115 atoms): 3,627 to 3,780 s each on 4 vCPUs (AMD EPYC).", "r²SCAN relaxation of the glass in our DFT code, 6 runs (115 atoms): 89 to 259 s each on 16 vCPUs (AMD EPYC, Intel Xeon).", "levels of the glass in our DFT code, once with HSE06 and twice with dielectric-dependent PBE0, 6 runs (115 atoms): 187 to 469 s each on 16 vCPUs (AMD EPYC, Intel Xeon)."]}